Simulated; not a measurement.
{"formula": "Th3AmO8", "space_group": "R-3m", "property": "orbital make-up of the electronic states", "method": {"name": "r²SCAN, with Löwdin's projections of the states", "program": "our DFT code", "known_error": "In our tests on 61 crystals, our DFT code and VASP agreed within 0.05 eV on a centre and 1 point on a share nine times in ten, but another choice of orbitals often changes a share by 10 to 60% of itself, and typically moves a centre by 0.1 eV, or by 0.3 for an early metal's d and 0.7 for a metal's p."}, "notes": ["Our DFT code projects the states on free atoms' orbitals, made orthogonal by Löwdin's method, and our own script averages over energy, so counts and shares are approximate.", "A shell's centre is the mean energy of the middle 80% of its filled states, over all its element's atoms, and its marks are the means around their 10% and 90% points. Its count includes its share of the bonds, so a formally empty shell has one too.", "What a shell has below the lowest energy that is counted, as in the 2s bands of N, O and F, is left out, so its count can be short.", "Energies are from the valence-band top, and states are counted down to −12 eV. A shell may have gaps between its marks, so its centre is a mean and needn't be a level. Weight in a distant band can pull a mark far out, and the centre too.", "In reality the 5f states of Am are much changed by spin–orbit coupling and by correlation, which are left out, so their figures are only a rough guide.", "The shares of the highest filled and the lowest empty state are means over any states that are degenerate with them. Those within 0.3 eV can differ, since a flatter band nearby can outweigh that state.", "In reality the 5f states of Th and Am are much changed by spin–orbit coupling and by correlation, which are left out, so their figures are only a rough guide.", "The rest of the states lies in shells that aren't named, such as most elements' outer s, or in no orbital, as between the atoms. Most metals' empty p shells aren't projected on, so their neighbours' counts and shares take in part of that weight.", "The d shells of Th and Am are wide enough to take in part of the neighbours' states, so their weight in the filled states can be too high.", "The f shell of Th is empty in the free atom, so its count is mixed in from other states, and its weight in the filled states depends much on the projection.", "These states are calculated without spin–orbit coupling, which would split Th 5f and Th 6d.", "The remaining notes are on the crystal's structure and ground state.", "Nearly all the compounds of Am from which the hull is built are copies of like elements' compounds, so a missing competing phase is likelier than usual.", "A partly filled 5f shell has several states in r²SCAN, and a calculation can end in one that is up to 0.1 eV per atom above the lowest, with another gap and another ranking of the magnetic orders. In our tests against measurement, r²SCAN bound trivalent americium too weakly, by about 0.8 eV for each Am atom, and tetravalent by 0.4. So it can make americium divalent where it really isn't.", "r²SCAN puts the filled 5f levels of americium too high and the empty ones too low, so the real gap may be much wider than r²SCAN's, as it was by 1.5 to 2 eV in our tests of three dioxides.", "r²SCAN can choose the wrong magnetic order, or give one to a crystal that really has none."], "caution": "The crystal's structure or ground state is in some doubt; see the notes after the results.", "structure": {"cell": {"a": 3.945, "c": 38.091}, "sites": [["Th", "3a", 0, 0, 0], ["Th", "6c", 0, 0, 0.2479], ["Am", "3b", 0, 0, 0.5], ["O", "6c", 0, 0, 0.0641], ["O", "6c", 0, 0, 0.1857], ["O", "6c", 0, 0, 0.312], ["O", "6c", 0, 0, 0.4402]], "relaxed_in": "r²SCAN", "starting_structure": "a guess, made by putting other elements into another crystal's structure, with its cell estimated from like compounds, by learned potentials and a fit to DFT's volumes"}, "values": {"filled_shells": {"Th 6d": {"electrons_per_atom": 1.3, "centre_eV": -3.76, "lower_mark_eV": -4.7, "upper_mark_eV": -2.3}, "Th 5f": {"electrons_per_atom": 0.6, "centre_eV": -2.45, "lower_mark_eV": -3.9, "upper_mark_eV": -1.5}, "Am 6d": {"electrons_per_atom": 1.3, "centre_eV": -3.59, "lower_mark_eV": -4.6, "upper_mark_eV": -2.0}, "Am 5f": {"electrons_per_atom": 5.8, "centre_eV": -1.45, "lower_mark_eV": -3.0, "upper_mark_eV": -0.4}, "O 2p": {"electrons_per_atom": 4.7, "centre_eV": -2.82, "lower_mark_eV": -4.3, "upper_mark_eV": -1.5}}, "shares_within_0.3_eV_of_the_valence_band_top_percent": {"Am 5f": 59, "O 2p": 36, "Th 5f": 1, "Th 6d": 1, "Am 6d": 1, "the rest": 2}, "shares_within_0.3_eV_of_the_conduction_band_bottom_percent": {"Am 5f": 80, "O 2p": 15, "Th 5f": 2, "Th 6d": 2, "the rest": 2}, "shares_of_the_highest_filled_state_percent": {"Am 5f": 54, "O 2p": 40, "Th 5f": 1, "Am 6d": 1, "Th 6d": 1, "the rest": 2}, "shares_of_the_lowest_empty_state_percent": {"Am 5f": 83, "O 2p": 12, "Th 6d": 2, "Th 5f": 1, "the rest": 2}}, "ground_state": {"method": "r²SCAN", "program": "our DFT code", "energy_above_hull_meV_per_atom": 21, "magnetic_order": "antiferromagnetic"}, "notes_on_the_results": {"notes": ["The remaining notes are on the crystal's structure and ground state.", "The ground state's moments on americium are the spins alone, without the orbital moments that spin–orbit coupling brings. The real moments on americium, and their order, may be quite different, or they may vanish.", "Against the structure on which the magnetic orders were first compared, the lowest one's relaxation strains the crystal by up to 1.5% and shifts atoms by up to 0.04 Å."]}, "run_times": {"this_property": ["Our DFT code, r²SCAN single point with density of states (24 atoms, 320 k-points, 1,568-point k-mesh for the density of states, spin-polarised): 1.8 min on 16 vCPUs (AMD EPYC)."]}}